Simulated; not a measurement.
{"formula": "BaSr2RhIn", "space_group": "P4/mmm", "property": "magnetic moments under pressure", "method": {"name": "r²SCAN, from cells of slightly less and more volume with the shape and atoms relaxed, at 0 K", "program": "dft", "known_error": "In our tests of r²SCAN on three strongly magnetic metals, the net moment's fall with pressure was within 12% of the measured one in two of them, but three times too small in YFe₂, and in 29 crystals whose d ln m/d ln V was 1 or more, another meta-GGA found no magnetic order in half, and typically differed by a factor of two in the rest."}, "caution": "The crystal's structure or ground state is in some doubt; see the notes after the results.", "values": {"log_moment_slope_with_log_volume": 2.04, "hydrostatic_bulk_modulus_GPa": 30.8}, "structure": {"cell": {"a": 5.75, "c": 5.429}, "sites": [["Ba", "1a", 0, 0, 0], ["Sr", "2e", 0, 0.5, 0.5], ["Rh", "1d", 0.5, 0.5, 0.5], ["In", "1c", 0.5, 0.5, 0]], "relaxed_in": "r²SCAN", "starting_structure": "a calculated one from the Alexandria database"}, "ground_state": {"method": "r²SCAN", "program": "dft", "energy_above_hull_meV_per_atom": 97, "magnetic_order": "ferromagnetic"}, "notes_on_the_results": {"notes": ["With 2% less and more volume (steps of 0.02 in ln V), and the shape and atoms relaxed, in the same magnetic order, the pressure changes by +0.64 and −0.59 GPa, which is a bulk modulus of 30.8 GPa. Each 1% of volume changes a by 0.38% and c by 0.25%.", "The integral of the spin density's size, which is 0.18 μB per atom, changes by −4.81% when squeezed and by +3.36% when stretched, so d ln m/d ln V is 2.04. The net moment changes by −0.026 and +0.013 μB per formula unit.", "The remaining notes are on the crystal's structure and ground state.", "DFT often gives a metal weak moments that the real one lacks, so this one's may not be real."]}, "run_times": {"this_property": ["r²SCAN relaxation in a fixed cell, 5 runs (5 atoms, 490 k-points, spin-polarised, 1 step): 6 to 19 s each on 16 vCPUs, summing to 74 s."]}}